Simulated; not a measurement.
{"formula": "AgBiMoO5", "space_group": "C2/c", "property": "Bader charges", "method": {"name": "r²SCAN, with Bader's analysis of the density", "program": "our DFT code", "known_error": "In our tests on over 100 crystals, our DFT code's and VASP's mean charges of an element differed by 0.01 e in the median, and by about 0.3 e at most, in perchlorates, where our DFT code's match a calculation with all the electrons."}, "notes": ["Sites are numbered by element in the order of the structure's list, and are given only where an element's atoms differ by 0.05 e or more.", "A Bader charge is not an oxidation state: in a salt it's usually smaller, and in an alloy it also counts how the atoms share the space.", "Our own script averages the atoms' charges, and gives any maximum of the density on a bond between two like atoms of a non-metal or metalloid to those atoms.", "The values leave out spin–orbit coupling.", "The remaining notes are on the crystal's structure and ground state.", "r²SCAN puts Cu's and Ag's filled d levels too high, so such a compound's gap is typically 0.8 to 1.5 eV too narrow, and can close."], "values": {"mean_charges_e": {"Ag": 0.64, "Bi": 2.08, "Mo": 2.7, "O": -1.08}, "charges_of_unlike_sites_e": {"O1": -1.19, "O2": -1.05, "O3": -1.07}, "mean_basin_volumes_Å3": {"Ag": 25.4, "Bi": 18.4, "Mo": 11.8, "O": 18.7}}, "structure": {"cell": {"a": 8.715, "b": 9.2, "c": 8.541, "beta": 118.55}, "sites": [["Ag", "4e", 0, 0.3027, 0.25], ["Bi", "4a", 0, 0, 0], ["Mo", "4e", 0, 0.6359, 0.25], ["O", "4e", 0, 0.0729, 0.25], ["O", "8f", 0.013, 0.2515, 0.5897], ["O", "8f", 0.187, 0.4785, 0.8541]], "relaxed_in": "r²SCAN", "starting_structure": "a calculated one from the Alexandria database"}, "ground_state": {"method": "r²SCAN", "program": "our DFT code", "energy_above_hull_meV_per_atom": 148, "magnetic_order": "none"}, "run_times": {"this_property": ["Our DFT code, r²SCAN single point with Bader charges (16 atoms, 144 k-points): 12 s on 16 vCPUs (AMD EPYC)."]}}